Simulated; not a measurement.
{"formula": "UHBr2", "space_group": "R3m", "property": "band gap", "method": {"name": "HSE06, without phonons or spin–orbit coupling", "program": "our DFT code", "known_error": "We have no test on such magnets, and in our tests on four magnetic dioxides of actinides HSE06 missed the measured gap by 0.3 eV on average."}, "notes": ["Whether the gap is direct is judged in the zone of the magnetic cell, which is 4 times as large as the crystal's primitive cell and folds its bands.", "Spin–orbit coupling, which is left out, splits a partly filled f shell, and may change this gap markedly.", "The remaining notes are on the crystal's structure and ground state.", "A partly filled 5f shell has several states in r²SCAN, and a calculation can end in one that is up to 0.1 eV per atom above the lowest, with another gap and another ranking of the magnetic orders.", "The ground state's moments on uranium are the spins alone, without the orbital moments that spin–orbit coupling brings. The real moments on uranium, and their order, may be quite different, or they may vanish.", "r²SCAN puts the filled 5f levels of uranium too high and the empty ones too low, so the real gap may be much wider than r²SCAN's, as it was by 1.5 to 2 eV in our tests of three dioxides.", "r²SCAN+rVV10 can choose the wrong magnetic order, or give one to a crystal that really has none."], "caution": "The crystal's structure or ground state is in some doubt; see the notes after the results.", "structure": {"cell": {"a": 3.973, "c": 21.107}, "sites": [["U", "3a", 0, 0, 0], ["H", "3a", 0, 0, 0.3334], ["Br", "3a", 0, 0, 0.5737], ["Br", "3a", 0, 0, 0.7596]], "relaxed_in": "r²SCAN+rVV10", "starting_structure": "a calculated one from the Alexandria database"}, "values": {"band_gap_eV": 2.23, "gap_type": "direct", "least_direct_gap_eV": 2.23, "band_gap_with_spin_orbit_eV": null}, "ground_state": {"method": "r²SCAN+rVV10", "program": "our DFT code", "energy_above_hull_meV_per_atom": 0, "band_gap_eV": 1.13, "band_gap_with_spin_orbit_eV": 0.96, "magnetic_order": "antiferromagnetic"}, "repeats": [{"of": "relaxation and ground state", "report": ["Where the record gives no value, any figure that this repeat has for it isn't a value either.", "VASP relaxed UHBr₂ again in r²SCAN+rVV10, from our DFT code's structure but with its own starting spins, with VASP's own PAW files and energies of the elements. Our DFT code's values are in brackets.", "It has space group R3m, with a = 3.965 Å (3.973 Å), c = 21.154 Å (21.107 Å), and no atom shifted by more than 0.002 Å within the cell.", "Formation energy: −1.381 eV per atom (−1.368).", "Volume: 24.00 Å³ per atom (24.04).", "Gap in HSE06: 2.03 eV (2.23).", "Gap in r²SCAN+rVV10: 0.99 eV (1.13).", "Net moment: 0.00 μB per formula unit (0.00).", "Largest site moment: 2.32 μB (2.31).", "Magnetism: antiferromagnetic, with no net moment. Spins are opposed in 2/3 of the U–U pairs at 3.96 Å. The spins form (110) layers 2.0 Å apart, two up and two down. The moments within atomic spheres, whose radii are about 0.4 of each atom's shortest bond and so grow with it, are U ±2.32 μB.", "This is the lowest state found from six collinear starts. On the structure relaxed from parallel spins, rougher runs with fewer k-points give the states these energies in meV per U, by the share of U–U pairs that are opposed: this order (2/3 at 3.97 Å, 1/3 at 6.88 Å and 1/3 at 7.42 Å), −28; 2/3 at 3.97 Å, 2/3 at 6.88 Å and 1/3 at 7.42 Å, −26; 2/3 at 3.97 Å, 2/3 at 6.88 Å and 2/3 at 7.42 Å, −26; parallel, 0. With each relaxed and with the full k-points, this state lies 29 meV per U below parallel spins. The list leaves out further states, from +0.2 up.", "The fillings of the 5f orbitals in these states weren't compared, so some of the difference between them may not be a coupling of the spins. A test from parallel spins can end in the filling that they have here, and so can't rule that out.", "For the gap, VASP ran HSE06 on a coarse k-mesh. Its gap is corrected by the change in our DFT code's from that mesh to the ground state's, which is under 0.01 eV."], "run_times": {"this_calculation": ["The learned potential PET-OMat, finite-difference Hessian to precondition DFT's relaxation, 6 runs: from 7 s (4 atoms) to 14 s (8 atoms) on 4 vCPUs (Intel Xeon), summing to 67 s.", "Our DFT code, HSE06 single point with band energies (16 atoms, 6 k-points, bands at 2 k-points, spin-polarised): 36 min on 16 vCPUs (Intel Xeon)."]}}], "notes_on_the_results": {"notes": ["HSE06 with spin–orbit coupling isn't set up here for magnets. The change that the coupling makes in r²SCAN+rVV10 would leave a gap of 2.05 eV, but what it does to this partly filled shell there needn't hold in HSE06.", "The remaining notes are on the crystal's structure and ground state.", "In its magnetic order, a distortion shifts atoms by up to 0.02 Å, which is averaged out in the structure that is given."]}, "run_times": {"this_property": ["Our DFT code, HSE06 single point with band energies, 2 runs (16 atoms, 3×3×3 k-mesh, bands at 8 k-points, spin-polarised): 11 min to 1.8 h each on 16 vCPUs (Intel Xeon).", "Our DFT code, PBEsol+U single point, with its SCF unconverged, 2 runs (16 atoms, 6 k-points, spin-polarised): 46 s to 6.1 min each on 4 vCPUs (Intel Xeon).", "Our DFT code, PBEsol+U single point, 2 runs (16 atoms, 6 k-points, spin-polarised): 11 s to 4.9 min each on 4 vCPUs (Intel Xeon).", "Our DFT code, PBEsol+U search for the lowest filling of the orbitals (16 atoms, 6 k-points, spin-polarised, light settings): 3.0 min on 4 vCPUs (Intel Xeon).", "Together these used 32 vCPU-hours."]}}